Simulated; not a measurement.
{"formula": "Cu2CdSn3S8", "space_group": "R-3m", "property": "Bader charges", "method": {"name": "r²SCAN, with Bader's analysis of the density", "program": "our DFT code", "known_error": "In our tests on over 100 crystals, our DFT code's and VASP's mean charges of an element differed by 0.01 e in the median, and by about 0.3 e at most, in perchlorates, where our DFT code's match a calculation with all the electrons."}, "notes": ["A Bader charge is not an oxidation state: in a salt it's usually smaller, and in an alloy it also counts how the atoms share the space.", "Our own script averages the atoms' charges, and gives any maximum of the density on a bond between two like atoms of a non-metal or metalloid to those atoms.", "The values leave out spin–orbit coupling.", "The remaining notes are on the crystal's structure and ground state.", "r²SCAN puts Cu's and Ag's filled d levels too high, so such a compound's gap is typically 0.6 to 1.1 eV too narrow, and can close."], "values": {"mean_charges_e": {"Cu": 0.55, "Cd": 1.03, "Sn": 1.67, "S": -0.89}, "mean_basin_volumes_Å3": {"Cu": 15.3, "Cd": 16.9, "Sn": 14.8, "S": 26.9}}, "structure": {"cell": {"a": 7.419, "c": 19.313}, "sites": [["Cu", "6c", 0, 0, 0.422], ["Cd", "3a", 0, 0, 0], ["Sn", "9d", 0.5, 0, 0.5], ["S", "6c", 0, 0, 0.2425], ["S", "18h", 0.1611, 0.8389, 0.0898]], "relaxed_in": "r²SCAN", "starting_structure": "a calculated one from the Alexandria database"}, "ground_state": {"method": "r²SCAN", "program": "our DFT code", "energy_above_hull_meV_per_atom": 0, "magnetic_order": "none"}, "run_times": {"this_property": ["Our DFT code, r²SCAN single point with Bader charges (14 atoms, 5×5×5 k-mesh): 23 s on 4 vCPUs (Intel Xeon)."]}}